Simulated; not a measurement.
{"formula": "YNiSi3", "space_group": "Cmmm", "property": "relaxed structure and ground state", "method": {"name": "revPBE+D3", "program": "dft", "in_general": "The crystal is relaxed with density functional theory in a plane-wave PAW code, using revPBE+D3, with spin. That is revPBE, a GGA functional, with the D3(BJ) correction for dispersion forces. DFT starts from a learned potential's guess (PET-MAD or PET-OMat) where that lies near the starting structure, and from the starting structure too where the guess goes far. A few collinear magnetic orders are tried wherever a moment survives, and the relaxation keeps the starting symmetry unless such an order lowers it. All this is at 0 K, for perfectly ordered crystals, without zero-point energy, spin–orbit coupling or a Hubbard U."}, "values": {"volume_Å3_per_atom": 15.58, "density_g_per_cm3": 4.94, "formation_energy_eV_per_atom": -0.812, "band_gap_eV": 0.0, "magnetic_order": "none"}, "structure": {"cell": {"a": 3.864, "b": 20.813, "c": 3.874}, "sites": [["Y", "4i", 0, 0.169, 0], ["Ni", "4j", 0, 0.3893, 0.5], ["Si", "4i", 0, 0.4443, 0], ["Si", "4j", 0, 0.0557, 0.5], ["Si", "4j", 0, 0.2819, 0.5]], "relaxed_in": "revPBE+D3", "starting_structure": "a calculated one from the Materials Project", "before_relaxation": {"space_group": "Cmmm", "cell": {"a": 3.916, "b": 20.938, "c": 3.96}, "sites": [["Y", "4i", 0, 0.1688, 0], ["Ni", "4j", 0, 0.3902, 0.5], ["Si", "4i", 0, 0.4438, 0], ["Si", "4j", 0, 0.0562, 0.5], ["Si", "4j", 0, 0.2825, 0.5]]}}, "notes_on_the_results": {"notes": ["Relaxed YNiSi₃: space group Cmmm, 10 atoms in the primitive cell, 15.58 Å³ per atom, 4.94 g/cm³", "Neighbours: Y has 10 Si (4 at 2.92 and 6 at 3.05 Å) and 4 Ni at 2.99 Å. Ni has 5 Si (1 at 2.23 and 4 at 2.25 Å) and 4 Y at 2.99 Å. Si1 has 2 Ni at 2.25 Å, 1 Si at 2.32 Å and 2 Y at 3.05 Å [4 more Si at 2.74 Å]. Si2 has 2 Ni at 2.25 Å, 1 Si at 2.32 Å and 2 Y at 3.05 Å [4 more Si at 2.74 Å]. Si3 has 1 Ni at 2.23 Å, 2 Si at 2.35 Å and 6 Y (4 at 2.92 and 2 at 3.05 Å). The shortest Y–Y distance is 3.86 Å and Ni–Ni 3.86 Å.", "Formation energy: −0.812 eV per atom, from hcp Y (space group P6_3/mmc), ferromagnetic fcc Ni (space group Fm-3m) and Si (space group Fd-3m).", "Magnetism: no moments. No lower state came from starting with parallel spins.", "Band gap (revPBE+D3): none, so it is a metal. The density of states at the Fermi level, averaged over about 0.1 eV, is 0.24 per eV per atom."]}, "run_times": {"this_calculation": ["revPBE+D3 single point, 5 runs (10 atoms): from 6 s (60 k-points, spin-polarised) to 23 s (243 k-points, spin-polarised, light settings) on 4 vCPUs (AMD EPYC), summing to 72 s.", "revPBE+D3 relaxation (10 atoms, 240 k-points, 5 steps): 15 s on 4 vCPUs (AMD EPYC).", "revPBE+D3 relaxation (10 atoms, 640 k-points, 4 steps): 24 s on 16 vCPUs (AMD EPYC).", "revPBE+D3 single point with band energies (10 atoms, 280 k-points, bands at 270 k-points): 7 s on 16 vCPUs (AMD EPYC).", "s-dftd3, D3 dispersion energies at several volumes (10 atoms): 2 s on 4 vCPUs (Intel Xeon).", "Together these used 14 vCPU-minutes."]}}